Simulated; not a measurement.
{"material": "amorphous P₁O₂.₁₄N₀.₂₄ on monolayer MoS₂", "family": "amorphous insulators on monolayer channels", "design": {"channel": "MoS2", "host": "P", "guest": null, "share": 0.1, "nitrogen": 0.1}, "what": "one periodic stack of amorphous P₁O₂.₁₄N₀.₂₄ and monolayer MoS₂, with two interfaces", "formula": "Mo12H8N9O83P37S24", "method": "A stack is periodic, with one perfect trigonal prismatic sheet of 12 formula units between the two faces of a film of the insulator. The film was melted and quenched alone by the learned potential PET-MAD, with every mass set to 25 u, and four hydrogens on each face, which extra anions balance (two H₂O in an oxide). Restraints kept it within 21 Å, the anions apart, and each hydrogen on an anion near its face. That potential, with D3's dispersion, laid the sheet on the film and set the stack's height. Then r²SCAN+rVV10 relaxed its atoms for up to about eight steps at Γ, and r²SCAN at one other k-point lined up the sheet and the film's middle by the potentials at their atoms. The insulator's edges are medians over 4 cells of the glass alone, which PET-MAD quenched and r²SCAN relaxed. They are from PBE0 with 1/ε∞ of exact exchange, in one snapshot of PET-MAD's zero-point and 300 K vibrations. The sheet is cut from the 2H crystal, as r²SCAN+rVV10 relaxes that. Its edges are the free sheet's in HSE06, each moved as spin–orbit coupling moves r²SCAN's. The code is our DFT code, but for the crystal, the spin–orbit shifts and the glass's ε∞, which are VASP's.", "check_against_measurements": {"summary": "This method failed its check, against 20 barriers for holes by photoemission on MoS₂ and WS₂ of one or more layers. A change of insulator was 1.31 eV off (root mean square), where 0.5 was allowed and predicting no change gives 1.28. The values were 1.0 eV off, and the worst, one each of TiO₂ and ZnO, 2.5 eV. Three changes of channel on silica were 0.95 eV off, against 0.57. Six conduction edges by internal photoemission were from 0.4 eV too low to 1.4 eV too high. These figures are from before hydrogen was tethered to the anions in the melt. The channel's gap, which the barrier for electrons subtracts, is unchecked, as are the density, the permittivity and the bonds.", "properties": {}}, "caveats": ["The barriers rest on the dipoles of the film's faces, which the potential and the assumed amount of hydrogen set, and the standard errors leave that out. The potential feels no long-range field, and nothing keeps a film unpolarised. So a stack's barriers are for the film's middle, between faces whose own can differ by 2 eV. An insulator that is grown on a sheet may meet it quite differently, and its screening of the sheet's gap isn't included.", "A stack has a gap if r²SCAN gives it over 0.3 eV at its one k-point. The others are averaged in, and the mean is unsound if they are the majority.", "By our own rule, a cell is partly crystallised if its cations' strongest Bragg peak is over half a perfect crystal's. Glassy ones have 0.15 to 0.4 of it, and some lie between.", "The hybrid's gaps of these glasses can miss those of real films by about 2 eV either way. Silica's is 9.9 eV against a measured 8.9 (Afanas'ev and Stesmans, 2000).", "The quick quench leaves defects in some films, such as molecules of water, or silicon with under four anions."], "this_stack": {"electron_barrier_ev": null, "hole_barrier_ev": null, "r2scan_gap_at_one_k_point_ev": 0.041}, "mean_of_all_stacks": {"electron_barrier_ev": null, "hole_barrier_ev": null, "percent_with_a_gap": 43.75}, "partly_crystallised": false, "strongest_bragg_peak_of_the_cations": 0.278, "closest_pair_across_without_hydrogen": {"atoms": "S–P", "angstrom": 2.38}, "hydrogens_on_no_anion": 0, "oxygens_with_two_or_more_hydrogens": 2, "quench_ps": 15.0, "structure_from_learned_potential": {"lattice_angstrom": [[11.0, 0.0, 0.0], [-5.5, 9.526, 0.0], [0.0, 0.0, 29.01]], "sites_fractional": [["Mo", 0.1689, 0.6769, 0.0547], ["S", 0.8366, 0.3442, 0.0016], ["S", 0.8364, 0.3453, 0.1086], ["Mo", 0.3356, 0.0099, 0.0549], ["S", 0.0031, 0.6776, 0.001], ["S", 0.0033, 0.6778, 0.1087], ["Mo", 0.1692, 0.1768, 0.0555], ["S", 0.8358, 0.8474, 0.0031], ["S", 0.8351, 0.8437, 0.108], ["Mo", 0.3348, 0.5104, 0.0551], ["S", 0.0036, 0.1798, 0.0026], ["S", 0.0031, 0.1788, 0.1093], ["Mo", 0.5013, 0.8435, 0.0549], ["S", 0.1684, 0.51, 0.0014], ["S", 0.1695, 0.5122, 0.1088], ["Mo", 0.5026, 0.3438, 0.0546], ["S", 0.1696, 0.0112, 0.0016], ["S", 0.1692, 0.0099, 0.1089], ["Mo", 0.6662, 0.6758, 0.0546], ["S", 0.3348, 0.3432, 0.0014], ["S", 0.3369, 0.3441, 0.1085], ["Mo", 0.8353, 0.0138, 0.0558], ["S", 0.5002, 0.6767, 0.0013], ["S", 0.5019, 0.6775, 0.1086], ["Mo", 0.6687, 0.1777, 0.0551], ["S", 0.3357, 0.8436, 0.0011], ["S", 0.3347, 0.8422, 0.108], ["Mo", 0.8364, 0.5116, 0.0548], ["S", 0.5024, 0.1768, 0.0011], ["S", 0.5022, 0.1782, 0.1082], ["Mo", 0.0052, 0.8443, 0.055], ["S", 0.6691, 0.5108, 0.001], ["S", 0.6688, 0.5115, 0.1083], ["Mo", 0.0035, 0.3453, 0.0556], ["S", 0.6682, 0.0115, 0.0018], ["S", 0.6671, 0.0105, 0.109], ["O", 0.028, 0.6842, 0.4094], ["P", 0.6005, 0.2721, 0.7881], ["O", 0.2679, 0.6454, 0.2922], ["P", 0.2894, 0.7949, 0.5563], ["O", 0.6171, 0.8953, 0.4388], ["O", 0.7645, 0.459, 0.2839], ["O", 0.1113, 0.9701, 0.5164], ["P", 0.6752, 0.5062, 0.7267], ["N", 0.35, 0.0112, 0.2036], ["O", 0.115, 0.6287, 0.8792], ["O", 0.1338, 0.8098, 0.6716], ["P", 0.9883, 0.5933, 0.4541], ["P", 0.4863, 0.1778, 0.3185], ["N", 0.8827, 0.8403, 0.2218], ["P", 0.7008, 0.0631, 0.7611], ["O", 0.5343, 0.6364, 0.4603], ["O", 0.416, 0.6332, 0.7143], ["P", 0.4594, 0.2655, 0.4594], ["O", 0.5171, 0.4754, 0.7196], ["O", 0.3559, 0.1418, 0.4906], ["O", 0.6859, 0.8021, 0.5746], ["O", 0.3154, 0.8736, 0.7437], ["O", 0.7453, 0.5976, 0.7661], ["P", 0.7862, 0.6472, 0.6394], ["P", 0.097, 0.8143, 0.6239], ["O", 0.7568, 0.0936, 0.3394], ["O", 0.9498, 0.9989, 0.572], ["O", 0.4735, 0.6835, 0.3836], ["O", 0.0003, 0.9038, 0.3993], ["O", 0.2275, 0.6577, 0.5248], ["O", 0.8586, 0.3616, 0.3431], ["O", 0.4606, 0.5989, 0.3057], ["P", 0.2624, 0.0376, 0.86], ["P", 0.0991, 0.8547, 0.4048], ["P", 0.641, 0.3866, 0.2462], ["O", 0.1347, 0.0089, 0.2982], ["O", 0.2624, 0.4161, 0.2105], ["O", 0.9308, 0.7055, 0.6147], ["O", 0.3933, 0.5182, 0.7887], ["O", 0.1562, 0.748, 0.5871], ["O", 0.5559, 0.731, 0.8344], ["P", 0.4404, 0.9411, 0.7064], ["O", 0.3348, 0.2187, 0.7703], ["O", 0.8014, 0.2802, 0.5001], ["O", 0.5278, 0.7022, 0.6393], ["O", 0.7059, 0.7181, 0.3471], ["O", 0.713, 0.9712, 0.8014], ["O", 0.3934, 0.2481, 0.3301], ["O", 0.9978, 0.6612, 0.4977], ["P", 0.6693, 0.6623, 0.5534], ["O", 0.1594, 0.8783, 0.8823], ["P", 0.8851, 0.4201, 0.2933], ["O", 0.3051, 0.5696, 0.8636], ["O", 0.5629, 0.4589, 0.2385], ["P", 0.3867, 0.6701, 0.6635], ["O", 0.1394, 0.9584, 0.6039], ["P", 0.2049, 0.9319, 0.3098], ["O", 0.2676, 0.1387, 0.8958], ["O", 0.3579, 0.717, 0.4505], ["O", 0.4329, 0.6737, 0.2267], ["P", 0.3664, 0.3328, 0.369], ["O", 0.1574, 0.7732, 0.8061], ["N", 0.2807, 0.4747, 0.4891], ["O", 0.4641, 0.075, 0.6902], ["O", 0.51, 0.4783, 0.3702], ["N", 0.2212, 0.9179, 0.4423], ["P", 0.437, 0.5157, 0.495], ["O", 0.8077, 0.814, 0.8269], ["O", 0.37, 0.2564, 0.4155], ["O", 0.7064, 0.3547, 0.204], ["O", 0.4673, 0.3948, 0.4876], ["O", 0.5673, 0.9441, 0.7344], ["P", 0.0992, 0.0513, 0.566], ["O", 0.7761, 0.7825, 0.6524], ["P", 0.5557, 0.6323, 0.3496], ["O", 0.8514, 0.4637, 0.4374], ["P", 0.5107, 0.751, 0.4329], ["O", 0.8535, 0.7819, 0.9071], ["P", 0.2363, 0.9792, 0.4906], ["O", 0.1255, 0.6162, 0.2183], ["P", 0.1858, 0.1062, 0.7707], ["O", 0.1533, 0.0261, 0.8202], ["O", 0.3901, 0.0451, 0.8422], ["O", 0.5009, 0.5734, 0.5439], ["O", 0.5423, 0.2322, 0.2686], ["O", 0.9356, 0.6811, 0.8478], ["N", 0.8885, 0.7445, 0.2252], ["O", 0.401, 0.8195, 0.6714], ["O", 0.3739, 0.0216, 0.3087], ["O", 0.634, 0.1477, 0.7867], ["O", 0.7537, 0.6727, 0.5141], ["O", 0.1021, 0.5345, 0.453], ["O", 0.1464, 0.598, 0.7455], ["O", 0.2408, 0.3415, 0.3634], ["P", 0.2359, 0.7286, 0.7691], ["O", 0.8274, 0.1532, 0.7358], ["P", 0.737, 0.2006, 0.3609], ["O", 0.519, 0.8554, 0.2922], ["P", 0.0934, 0.7382, 0.8554], ["P", 0.1482, 0.6568, 0.2664], ["O", 0.1302, 0.2505, 0.8828], ["N", 0.6002, 0.2826, 0.4505], ["O", 0.26, 0.5669, 0.6411], ["N", 0.5934, 0.2043, 0.3556], ["P", 0.6843, 0.8065, 0.7932], ["O", 0.3091, 0.9194, 0.5243], ["P", 0.8004, 0.6962, 0.8618], ["N", 0.4359, 0.9885, 0.2047], ["P", 0.6777, 0.8345, 0.6276], ["P", 0.3981, 0.6287, 0.8231], ["O", 0.8949, 0.3367, 0.2556], ["P", 0.7857, 0.8894, 0.9238], ["P", 0.3715, 0.4723, 0.7318], ["O", 0.8962, 0.0329, 0.911], ["O", 0.0196, 0.5702, 0.3009], ["O", 0.6473, 0.3457, 0.7393], ["O", 0.3621, 0.735, 0.7975], ["P", 0.7529, 0.3029, 0.4563], ["N", 0.7503, 0.5398, 0.6781], ["P", 0.2411, 0.5904, 0.4797], ["O", 0.7029, 0.9699, 0.6422], ["O", 0.4205, 0.8268, 0.578], ["O", 0.7729, 0.2209, 0.4144], ["O", 0.1827, 0.8592, 0.3578], ["P", 0.4329, 0.7114, 0.2774], ["O", 0.2211, 0.1922, 0.5656], ["O", 0.6792, 0.5797, 0.5976], ["O", 0.6739, 0.5602, 0.8624], ["O", 0.1791, 0.812, 0.2743], ["H", 0.1688, 0.383, 0.2221], ["H", 0.7814, 0.3343, 0.2137], ["H", 0.2994, 0.3635, 0.2257], ["H", 0.3651, 0.5712, 0.2184], ["H", 0.0373, 0.1849, 0.8963], ["H", 0.167, 0.3432, 0.8959], ["H", 0.1993, 0.6103, 0.8731], ["H", 0.2051, 0.1947, 0.8909]]}, "structure_after_r2scan": {"lattice_angstrom": [[11.0, 0.0, 0.0], [-5.5, 9.526, 0.0], [0.0, 0.0, 29.01]], "sites_fractional": [["Mo", 0.1883, 0.713, 0.0503], ["S", 0.856, 0.3816, 0.9974], ["S", 0.8556, 0.3815, 0.1048], ["Mo", 0.3556, 0.0471, 0.0504], ["S", 0.0222, 0.7132, 0.9968], ["S", 0.0231, 0.7139, 0.1046], ["Mo", 0.1888, 0.2135, 0.0512], ["S", 0.8549, 0.8826, 0.9997], ["S", 0.8553, 0.8805, 0.104], ["Mo", 0.3552, 0.5466, 0.0509], ["S", 0.0234, 0.2163, 0.9979], ["S", 0.0228, 0.2151, 0.1053], ["Mo", 0.5225, 0.8802, 0.0504], ["S", 0.1883, 0.5458, 0.9969], ["S", 0.1896, 0.5482, 0.1046], ["Mo", 0.5222, 0.3806, 0.0505], ["S", 0.1894, 0.0478, 0.9972], ["S", 0.1897, 0.0469, 0.1047], ["Mo", 0.6857, 0.7116, 0.0507], ["S", 0.3544, 0.3795, 0.997], ["S", 0.3565, 0.3805, 0.1045], ["Mo", 0.8554, 0.0507, 0.0514], ["S", 0.5197, 0.7119, 0.9968], ["S", 0.5214, 0.7136, 0.1046], ["Mo", 0.6891, 0.2147, 0.051], ["S", 0.3557, 0.8802, 0.9964], ["S", 0.3551, 0.8788, 0.1033], ["Mo", 0.8554, 0.5481, 0.0509], ["S", 0.5226, 0.2141, 0.9968], ["S", 0.5216, 0.2138, 0.1041], ["Mo", 0.0251, 0.8807, 0.051], ["S", 0.6886, 0.5466, 0.9969], ["S", 0.688, 0.5472, 0.1045], ["Mo", 0.0223, 0.3813, 0.0513], ["S", 0.6888, 0.0489, 0.9971], ["S", 0.6874, 0.0474, 0.1048], ["O", 0.0293, 0.6515, 0.4142], ["P", 0.6716, 0.3137, 0.7931], ["O", 0.248, 0.6141, 0.2941], ["P", 0.2843, 0.7796, 0.5595], ["O", 0.5791, 0.8613, 0.4448], ["O", 0.7479, 0.4375, 0.2903], ["O", 0.0944, 0.9506, 0.5146], ["P", 0.6966, 0.526, 0.7295], ["N", 0.3658, 0.0364, 0.201], ["O", 0.1097, 0.6243, 0.8731], ["O", 0.1326, 0.8384, 0.6749], ["P", 0.9751, 0.5693, 0.4606], ["P", 0.477, 0.1551, 0.3233], ["N", 0.8626, 0.803, 0.2213], ["P", 0.704, 0.0666, 0.7583], ["O", 0.5036, 0.6016, 0.463], ["O", 0.4163, 0.635, 0.7147], ["P", 0.4443, 0.2412, 0.4635], ["O", 0.5369, 0.4983, 0.7246], ["O", 0.3425, 0.1141, 0.4933], ["O", 0.6709, 0.7951, 0.5709], ["O", 0.323, 0.8855, 0.7431], ["O", 0.7735, 0.6306, 0.7653], ["P", 0.7968, 0.6656, 0.6388], ["P", 0.1044, 0.8277, 0.626], ["O", 0.7498, 0.0781, 0.3448], ["O", 0.9413, 0.9792, 0.5728], ["O", 0.4423, 0.6525, 0.3878], ["O", 0.9722, 0.8501, 0.3997], ["O", 0.2047, 0.6309, 0.5332], ["O", 0.8509, 0.3465, 0.348], ["O", 0.4416, 0.5729, 0.3098], ["P", 0.2787, 0.0322, 0.8564], ["P", 0.0835, 0.818, 0.4058], ["P", 0.6245, 0.3659, 0.2524], ["O", 0.1276, 0.9848, 0.3027], ["O", 0.2436, 0.3974, 0.2104], ["O", 0.9425, 0.721, 0.6135], ["O", 0.3815, 0.5171, 0.7884], ["O", 0.1717, 0.7511, 0.5967], ["O", 0.5499, 0.7326, 0.8332], ["P", 0.443, 0.9453, 0.7041], ["O", 0.3543, 0.2562, 0.779], ["O", 0.7886, 0.258, 0.5052], ["O", 0.5384, 0.7139, 0.642], ["O", 0.6821, 0.7, 0.3542], ["O", 0.7018, 0.9699, 0.8005], ["O", 0.3832, 0.2245, 0.3343], ["O", 0.9889, 0.6508, 0.5015], ["P", 0.6664, 0.6597, 0.5522], ["O", 0.161, 0.8759, 0.879], ["P", 0.8714, 0.4024, 0.2976], ["O", 0.3011, 0.5761, 0.8629], ["O", 0.5408, 0.4334, 0.2486], ["P", 0.39, 0.6709, 0.6648], ["O", 0.1539, 0.9649, 0.5987], ["P", 0.1967, 0.906, 0.3128], ["O", 0.2942, 0.1385, 0.8921], ["O", 0.3226, 0.6759, 0.4561], ["O", 0.418, 0.6477, 0.2296], ["P", 0.352, 0.3071, 0.3726], ["O", 0.1449, 0.7686, 0.801], ["N", 0.261, 0.4453, 0.4999], ["O", 0.4604, 0.0722, 0.6834], ["O", 0.4922, 0.4548, 0.3746], ["N", 0.2088, 0.9009, 0.4413], ["P", 0.4185, 0.4877, 0.5013], ["O", 0.803, 0.825, 0.8286], ["O", 0.3578, 0.2307, 0.4189], ["O", 0.6881, 0.3423, 0.2084], ["O", 0.4485, 0.3674, 0.4916], ["O", 0.5716, 0.9466, 0.7286], ["P", 0.0902, 0.0398, 0.5631], ["O", 0.7878, 0.8037, 0.6463], ["P", 0.5325, 0.6084, 0.3545], ["O", 0.8322, 0.4465, 0.445], ["P", 0.4765, 0.7162, 0.4378], ["O", 0.8592, 0.7932, 0.907], ["P", 0.219, 0.9539, 0.4907], ["O", 0.1051, 0.5903, 0.2206], ["P", 0.2211, 0.1254, 0.7687], ["O", 0.1773, 0.029, 0.8158], ["O", 0.3981, 0.0199, 0.8411], ["O", 0.4957, 0.5526, 0.5474], ["O", 0.5336, 0.208, 0.2736], ["O", 0.9326, 0.688, 0.8465], ["N", 0.8758, 0.7153, 0.2325], ["O", 0.3917, 0.815, 0.6705], ["O", 0.366, 0.9977, 0.3148], ["O", 0.6379, 0.1516, 0.778], ["O", 0.7397, 0.6678, 0.5101], ["O", 0.0726, 0.4935, 0.4646], ["O", 0.1538, 0.6135, 0.7373], ["O", 0.2236, 0.3106, 0.3671], ["P", 0.2355, 0.7364, 0.7655], ["O", 0.8346, 0.1342, 0.733], ["P", 0.7305, 0.1862, 0.3658], ["O", 0.4965, 0.8269, 0.2959], ["P", 0.0891, 0.7369, 0.8519], ["P", 0.1326, 0.633, 0.2683], ["O", 0.1562, 0.2531, 0.8813], ["N", 0.5857, 0.2581, 0.456], ["O", 0.2745, 0.567, 0.6377], ["N", 0.5852, 0.1874, 0.3608], ["P", 0.681, 0.8114, 0.7933], ["O", 0.2847, 0.8886, 0.5241], ["P", 0.8007, 0.7066, 0.8619], ["N", 0.3946, 0.956, 0.2077], ["P", 0.678, 0.8433, 0.6236], ["P", 0.3933, 0.6321, 0.8217], ["O", 0.8792, 0.3178, 0.2602], ["P", 0.7993, 0.9085, 0.9224], ["P", 0.3823, 0.4726, 0.7325], ["O", 0.9134, 0.0484, 0.9081], ["O", 0.0049, 0.5543, 0.3039], ["O", 0.6779, 0.3771, 0.7389], ["O", 0.3548, 0.7358, 0.7959], ["P", 0.7393, 0.2824, 0.4619], ["N", 0.7613, 0.5654, 0.6783], ["P", 0.2154, 0.5557, 0.4897], ["O", 0.7036, 0.9825, 0.6322], ["O", 0.4257, 0.8185, 0.5725], ["O", 0.7662, 0.2083, 0.4192], ["O", 0.1667, 0.822, 0.359], ["P", 0.4139, 0.6834, 0.28], ["O", 0.2013, 0.1852, 0.5571], ["O", 0.694, 0.5903, 0.5958], ["O", 0.6725, 0.5721, 0.8631], ["O", 0.1765, 0.7924, 0.2758], ["H", 0.1453, 0.3599, 0.217], ["H", 0.764, 0.3213, 0.2146], ["H", 0.2696, 0.3297, 0.2198], ["H", 0.3478, 0.5463, 0.2195], ["H", 0.0607, 0.1879, 0.8932], ["H", 0.1896, 0.3448, 0.8947], ["H", 0.1993, 0.6064, 0.8693], ["H", 0.2332, 0.1929, 0.889]]}, "definitions": "The barrier for holes is the channel's valence edge less the insulator's, and that for electrons is the insulator's conduction edge less the channel's. By our own rule, the glass's valence edge passes over one filled level for every 20 anions, which in oxides usually puts it 0.2 to 0.7 eV under the highest, and with nitrogen can put it further. Its conduction edge passes over up to as many empty levels that are spread over fewer than ten atoms.", "notes_on_the_results": {"why_null": "Most of this design's stacks have no gap, so charge can cross their interfaces and pin the line-up. The mean barriers are left null, as are those of each stack with no gap."}, "run_times": ["r²SCAN and HSE06 on the channel in our DFT code, 2 runs (3 to 12 atoms): 8 to 30 s each on 16 vCPUs (AMD EPYC, Intel Xeon).", "melt, quench and vibrations of the glass with PET-MAD, 6 runs (115 atoms): 1,892 to 2,780 s each on 4 vCPUs (AMD EPYC).", "r²SCAN relaxation of the glass in our DFT code, 4 runs (115 atoms): 360 to 850 s each on 16 vCPUs (AMD EPYC, Intel Xeon).", "levels of the glass in our DFT code, once with HSE06 and twice with dielectric-dependent PBE0, 4 runs (115 atoms): 270 to 405 s each on 16 vCPUs (AMD EPYC).", "r²SCAN relaxation of the glass in our DFT code, with no result, 2 runs: 661 to 1,967 s each on 16 vCPUs (AMD EPYC).", "melt and quench of the film with PET-MAD, 16 runs (137 atoms): 954 to 2,561 s each on 4 vCPUs (AMD EPYC, Intel Xeon).", "relaxation of the sheet on the film with PET-MAD and D3, 16 runs (173 atoms): 569 to 816 s each on 4 vCPUs (AMD EPYC).", "r²SCAN+rVV10 relaxation of the stack in our DFT code, 16 runs (173 atoms): 70 to 200 s each on 16 vCPUs (AMD EPYC, Intel Xeon)."]}